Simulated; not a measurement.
{"formula": "Rb5Zr2F13", "space_group": "C2/m", "property": "relaxed structure and formation energy", "method": {"name": "r²SCAN", "program": "dft", "known_error": "On oxides and halides in our tests, it missed measured formation enthalpies by 0.07 eV per atom and volumes by 1% on average. Its competing phases and elements may have used any of our builds. Put on one zero, their energies agreed within 0.13 meV per atom in nine of ten, but about one magnetic run in fifty ended in another state."}, "notes": ["A learned potential took the relaxation's first steps, and DFT finished it. No distortion of lower symmetry was looked for, except any that an order of spins or orbitals brings, so the crystal may be unstable against one.", "The hull is built from a list of measured and predicted phases of these elements, in the same method. Most of those were relaxed by a learned potential and then loosely by DFT, which in a few left the potential's cell as it was.", "In our tests the cohesive energies of 22 transition metals missed by 0.4 eV per atom on average, and a compound carries its elements' errors in proportion.", "A label such as Rb1 counts that element's sites, in the structure's order.", "The formation energy is relative to bcc Rb, ω-Zr (lower in r²SCAN than its usual form) and F₂ molecules.", "Our list of phases has no other structure of this formula, so none was compared.", "The gap of a halide in r²SCAN is typically 25 to 35% too narrow, by our tests."], "values": {"formation_energy_eV_per_atom": -3.602, "energy_above_hull_meV_per_atom": 0, "cohesive_energy_eV_per_atom": 4.93, "band_gap_eV": 7.02, "gap_is_direct": false, "least_direct_gap_eV": 7.06, "density_g_per_cm3": 3.75, "volume_Å3_per_atom": 18.96, "magnetic_order": "none", "dimensions_of_bonding": 3, "is_polar": false, "nearest_neighbours_Å": {"Zr–F": 2.05, "Rb–F": 2.7}, "neighbours": {"Rb1": "8 F (4 at 2.81 and 4 at 3.01 Å)", "Rb2": "6 F (2 at 2.70, 2 at 2.71 and 2 at 2.82 Å) [distorted RbF₆ trigonal prism]", "Rb3": "8 F (2 at 2.79, 2 at 2.85 and 4 at 2.88 Å) [distorted RbF₈ cube]", "Zr": "7 F at 2.05 to 2.22 Å", "F1": "2 Zr at 2.22 Å (180° apart)", "F2, F3 and F4": "1 Zr at 2.05 to 2.07 Å and 3 Rb at 2.70 to 3.01 Å"}, "shortest_distances_of_other_pairs_Å": {"Rb–Rb": 3.93}, "lowest_mixture_of_other_formulas": [{"formula": "Rb3ZrF7", "space_group": "Cm", "share_of_atoms": 0.55, "formation_energy_eV_per_atom": -3.538, "structure_is_by_analogy": true}, {"formula": "Rb2ZrF6", "space_group": "C2/c", "share_of_atoms": 0.45, "formation_energy_eV_per_atom": -3.681, "structure_is_by_analogy": true}], "energy_above_that_mixture_meV_per_atom": 0}, "structure": {"cell": {"a": 12.983, "b": 6.389, "c": 9.23, "beta": 97.83}, "sites": [["Rb", "2a", 0, 0, 0], ["Rb", "4i", 0.1529, 0, 0.4284], ["Rb", "4i", 0.2784, 0, 0.8403], ["Zr", "4i", 0.4271, 0, 0.2679], ["F", "2d", 0, 0.5, 0.5], ["F", "8j", 0.0465, 0.2922, 0.2559], ["F", "8j", 0.1309, 0.3053, 0.903], ["F", "8j", 0.1675, 0.2943, 0.6399]], "relaxed_in": "r²SCAN", "before_relaxation": {"source": "a guess, made by putting other elements into another crystal's structure, and relaxing or resizing it with learned potentials", "space_group": "C2/m", "cell": {"a": 12.984, "b": 6.29, "c": 9.334, "beta": 97.93}, "sites": [["Rb", "2a", 0, 0, 0], ["Rb", "4i", 0.1525, 0, 0.4281], ["Rb", "4i", 0.2807, 0, 0.8431], ["Zr", "4i", 0.4267, 0, 0.2697], ["F", "2d", 0, 0.5, 0.5], ["F", "8j", 0.0462, 0.2901, 0.2556], ["F", "8j", 0.1314, 0.3031, 0.8999], ["F", "8j", 0.1682, 0.2909, 0.6401]]}}, "notes_on_the_results": {"notes": ["Through its 7 F, Zr shares a corner with 1 Zr. That count leaves out Rb.", "The Rb₂ZrF₆ in the mixture lies 5 meV per atom below a measured form, which is in space group P-3m1 (COD 1534286).", "The relaxed crystal is itself among the listed phases, one built by analogy with a form of Na₅Zr₂F₁₃.", "No moments survive from a start with parallel spins.", "The band gap is indirect, from the zone-boundary point k = (1, 0, −0.5) to Γ. The least direct gap lies at Γ. Here k is in the reciprocal axes of the conventional cell."]}, "run_times": {"relaxation_and_ground_state": ["The learned potential PET-MAD, first guess at the structure, which DFT may not use (20 atoms): 13 s on 4 vCPUs (AMD EPYC).", "r²SCAN single point (20 atoms, 30 k-points, spin-polarised): 52 s on 4 vCPUs (Intel Xeon).", "r²SCAN single point (20 atoms, 108 k-points): 11 s on 16 vCPUs (Intel Xeon).", "r²SCAN relaxation (20 atoms, 30 k-points, 5 steps): 20 s on 16 vCPUs (Intel Xeon).", "r²SCAN single point with band energies (20 atoms, 30 k-points, bands at 66 k-points): 7 s on 16 vCPUs (AMD EPYC).", "r²SCAN single point with band energies (20 atoms, 30 k-points, bands at 10 k-points): 19 s on 4 vCPUs (Intel Xeon).", "Together these used 16 vCPU-minutes."]}}